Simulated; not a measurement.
{"formula": "C18H20N4", "space_group": "P-1", "property": "orbital make-up of the electronic states", "method": {"name": "r²SCAN+rVV10, with Löwdin's projections of the states", "program": "our DFT code", "known_error": "In our tests on 61 crystals, our DFT code and VASP agreed within 0.05 eV on a centre and 1 point on a share nine times in ten, but another choice of orbitals often changes a share by 10 to 60% of itself, and typically moves a centre by 0.1 eV, or by 0.3 for an early metal's d and 0.7 for a metal's p."}, "notes": ["Our DFT code projects the states on free atoms' orbitals, made orthogonal by Löwdin's method, and our own script averages over energy, so counts and shares are approximate.", "A shell's centre is the mean energy of the middle 80% of its filled states, over all its element's atoms, and its marks are the means around their 10% and 90% points. Its count includes its share of the bonds, so a formally empty shell has one too.", "What a shell has below the lowest energy that is counted, as in the 2s bands of N, O and F, is left out, so its count can be short.", "Energies are from the valence-band top, and states are counted down to −12 eV. A shell may have gaps between its marks, so its centre is a mean and needn't be a level. Weight in a distant band can pull a mark far out, and the centre too.", "The shares of the highest filled and the lowest empty state are means over any states that are degenerate with them. Those within 0.3 eV can differ, since a flatter band nearby can outweigh that state.", "The rest of the states lies in shells that aren't named, such as most elements' outer s, or in no orbital, as between the atoms.", "The remaining notes are on the crystal's structure and ground state.", "In a crystal of molecules, the gap in r²SCAN+rVV10 was typically 35 to 45% narrower than by G₀W₀ in our tests."], "values": {"filled_shells": {"C 2p": {"electrons_per_atom": 2.9, "centre_eV": -4.72, "lower_mark_eV": -9.3, "upper_mark_eV": -1.3}, "H 1s": {"electrons_per_atom": 0.7, "centre_eV": -5.18, "lower_mark_eV": -9.6, "upper_mark_eV": -1.7}, "N 2p": {"electrons_per_atom": 3.6, "centre_eV": -3.0, "lower_mark_eV": -8.5, "upper_mark_eV": -0.3}}, "shares_within_0.3_eV_of_the_valence_band_top_percent": {"N 2p": 53, "C 2p": 25, "H 1s": 10, "the rest": 12}, "shares_within_0.3_eV_of_the_conduction_band_bottom_percent": {"C 2p": 60, "N 2p": 35, "H 1s": 1, "the rest": 4}, "shares_of_the_highest_filled_state_percent": {"N 2p": 55, "C 2p": 21, "H 1s": 11, "the rest": 13}, "shares_of_the_lowest_empty_state_percent": {"C 2p": 57, "N 2p": 37, "H 1s": 1, "the rest": 5}}, "structure": {"cell": {"a": 5.529, "b": 8.239, "c": 8.733, "alpha": 72.75, "beta": 75.86, "gamma": 85.79}, "sites": [["C", "2i", 0.0149, 0.2945, 0.0117], ["C", "2i", 0.0714, 0.104, 0.2657], ["C", "2i", 0.1404, 0.2516, 0.1373], ["C", "2i", 0.1235, 0.9921, 0.7365], ["C", "2i", 0.1797, 0.809, 0.9795], ["C", "2i", 0.3074, 0.6332, 0.5003], ["C", "2i", 0.3253, 0.7666, 0.1063], ["C", "2i", 0.4476, 0.5972, 0.3396], ["C", "2i", 0.4677, 0.5883, 0.6263], ["H", "2i", 0.0612, 0.4065, 0.9074], ["H", "2i", 0.1683, 0.0635, 0.3646], ["H", "2i", 0.1802, 0.1094, 0.6389], ["H", "2i", 0.134, 0.5594, 0.5503], ["H", "2i", 0.2878, 0.332, 0.1361], ["H", "2i", 0.255, 0.7676, 0.4742], ["H", "2i", 0.365, 0.613, 0.7414], ["H", "2i", 0.3645, 0.332, 0.4186], ["H", "2i", 0.3868, 0.3198, 0.7122], ["H", "2i", 0.4693, 0.8588, 0.0906], ["N", "2i", 0.2497, 0.9504, 0.8548], ["N", "2i", 0.2871, 0.6299, 0.2248]], "relaxed_in": "r²SCAN+rVV10", "starting_structure": "a measured one from the Crystallography Open Database"}, "ground_state": {"method": "r²SCAN+rVV10", "program": "our DFT code", "energy_above_hull_meV_per_atom": 184, "magnetic_order": "none"}, "notes_on_the_results": {"notes": ["The remaining notes are on the crystal's structure and ground state.", "Its volume ends 7% smaller than in the measured structure from which it began. The calculation leaves out thermal and zero-point expansion."]}, "run_times": {"this_property": ["Our DFT code, r²SCAN+rVV10 single point with density of states (42 atoms, 60 k-points, 539-point k-mesh for the density of states): 59 s on 16 vCPUs (AMD EPYC)."]}}